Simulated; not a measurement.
{"formula": "Sr8NiMn2N8", "space_group": "C2/m", "property": "relaxed structure and formation energy", "method": {"name": "r²SCAN", "program": "dft", "known_error": "On magnetic metals in our tests, it missed measured formation enthalpies by 0.08 eV per atom and volumes by 2% on average. Its competing phases and elements may have used any of our builds. Put on one zero, their energies agreed within 0.13 meV per atom in nine of ten, but about one magnetic run in fifty ended in another state."}, "notes": ["A learned potential took the relaxation's first steps, and DFT finished it. No distortion of lower symmetry was looked for, except any that an order of spins or orbitals brings, so the crystal may be unstable against one.", "The hull is built from a list of measured and predicted phases of these elements, in the same method. Most of those were relaxed by a learned potential and then loosely by DFT, which in a few left the potential's cell as it was.", "In our tests the cohesive energies of 22 transition metals missed by 0.4 eV per atom on average, and a compound carries its elements' errors in proportion.", "The states at the Fermi level are averaged over about 0.1 eV.", "A label such as Sr1 counts that element's sites, in the structure's order.", "Our list of phases has no other structure of this formula, so none was compared.", "r²SCAN can give a metal moments that are too large, or that the real one lacks, and can choose the wrong order."], "caution": "Some of these results are doubtful; see the notes after them.", "values": {"formation_energy_eV_per_atom": -0.843, "energy_above_hull_meV_per_atom": 0, "cohesive_energy_eV_per_atom": 4.2, "band_gap_eV": 0.0, "states_at_fermi_level_per_eV_per_atom": 0.24, "unenhanced_sommerfeld_coefficient_mJ_per_K2_per_mol_of_atoms": 0.57, "density_g_per_cm3": 4.57, "volume_Å3_per_atom": 18.76, "magnetic_order": "ferrimagnetic", "kind_of_order_is_decided_in_this_method": false, "net_moment_μB_per_formula_unit": 2.0, "dimensions_of_bonding": 3, "is_polar": false, "nearest_neighbours_Å": {"Mn–N": 1.73, "Ni–N": 1.76, "Sr–N": 2.52}, "neighbours": {"Sr1": "5 N (4 at 2.52 to 2.76 and 1 at 3.11 Å) [SrN₅ square pyramid]", "Sr2, Sr3 and Sr4": "5 N at 2.60 to 2.82 Å", "Ni": "2 N at 1.76 Å (180° apart)", "Mn": "3 N (1 at 1.73, 1 at 1.76 and 1 at 1.79 Å) [MnN₃ trigonal plane]", "N1": "1 Ni at 1.76 Å and 5 Sr (4 at 2.52 to 2.67 and 1 at 3.11 Å)", "N2, N3 and N4": "1 Mn at 1.73 to 1.79 Å and 5 Sr at 2.60 to 2.82 Å"}, "shortest_distances_of_other_pairs_Å": {"Sr–Mn": 3.07, "Sr–Ni": 3.16, "Sr–Sr": 3.6}, "lowest_mixture_of_other_formulas": [{"formula": "Sr3MnN3", "space_group": "P6_3/m", "share_of_atoms": 0.737, "formation_energy_eV_per_atom": -0.883, "structure_is_from": "the Materials Project"}, {"formula": "Sr2NiN2", "space_group": "I4/mmm", "share_of_atoms": 0.263, "formation_energy_eV_per_atom": -0.727}], "energy_above_that_mixture_meV_per_atom": -1}, "structure": {"cell": {"a": 18.569, "b": 5.319, "c": 7.49, "beta": 105.53}, "sites": [["Sr", "4i", 0.0988, 0, 0.4627], ["Sr", "4i", 0.1667, 0, 0.969], ["Sr", "4i", 0.2984, 0, 0.6932], ["Sr", "4i", 0.4731, 0, 0.2448], ["Ni", "2a", 0, 0, 0], ["Mn", "4i", 0.313, 0, 0.2939], ["N", "4i", 0.0229, 0, 0.7867], ["N", "4i", 0.2227, 0, 0.3267], ["N", "4i", 0.3245, 0, 0.0725], ["N", "4i", 0.3936, 0, 0.4885]], "relaxed_in": "r²SCAN", "before_relaxation": {"source": "a guess, made by putting other elements into another crystal's structure, and relaxing or resizing it with learned potentials", "space_group": "C2/m", "cell": {"a": 18.758, "b": 5.323, "c": 7.517, "beta": 105.71}, "sites": [["Sr", "4i", 0.0992, 0, 0.4627], ["Sr", "4i", 0.1686, 0, 0.9701], ["Sr", "4i", 0.2988, 0, 0.6911], ["Sr", "4i", 0.4712, 0, 0.2449], ["Ni", "2a", 0, 0, 0], ["Mn", "4i", 0.313, 0, 0.2933], ["N", "4i", 0.0234, 0, 0.7886], ["N", "4i", 0.2237, 0, 0.3281], ["N", "4i", 0.3239, 0, 0.0708], ["N", "4i", 0.3939, 0, 0.4879]]}}, "notes_on_the_results": {"notes": ["Through its 5 N, each Sr shares edges with 6 to 7 Sr and 0 to 1 Mn, and corners with 6 to 8 Sr (Sr–N–Sr 78 to 173°) and 1 to 3 Mn. Through its 3 N, Mn shares edges with 3 Sr, and corners with 9 Sr. That count leaves out Ni.", "The formation energy is relative to fcc Sr (ferromagnetic in r²SCAN, unlike the real metal; the moments lower that metal by about 8 meV per Sr atom), ferromagnetic fcc Ni, antiferromagnetic δ-Mn (lower in r²SCAN than its usual form) and N₂ molecules.", "The relaxed crystal is itself among the listed phases, one built by analogy with a form of Sr₈Mn₂FeN₈.", "The magnetic order is undecided, since the lowest states are too close to rank with confidence.", "Without a U, r²SCAN may turn an insulating nitride with moments into a metal: in our tests HSE06 opened a gap of over 0.3 eV in 12 of 40 such metals."]}, "run_times": {"relaxation_and_ground_state": ["The learned potential PET-OMat, first guess at the structure, which DFT may not use (19 atoms): 14 s on 4 vCPUs (AMD EPYC).", "r²SCAN single point (19 atoms, 36 k-points, spin-polarised): 25 s on 4 vCPUs (AMD EPYC).", "r²SCAN single point, 34 runs: from 13 s (19 atoms, 144 k-points, light settings) to 4.4 min (38 atoms, 144 k-points, spin-polarised) on 16 vCPUs (AMD EPYC), summing to 27 min.", "r²SCAN relaxation, 5 runs: from 26 s (19 atoms, 135 k-points, spin-polarised, 7 steps) to 3.8 min (38 atoms, 60 k-points, spin-polarised, 8 steps) on 16 vCPUs (AMD EPYC), summing to 7.8 min.", "r²SCAN single point with band energies, 2 runs (19 atoms, 288 k-points, spin-polarised): 52 s (bands at 22 k-points) and 54 s (bands at 193 k-points) on 16 vCPUs (AMD EPYC).", "Together these used 9.9 vCPU-hours."]}}